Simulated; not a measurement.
{"formula": "Y2VPt3Si4", "space_group": "P-4m2", "property": "plasma frequency and Fermi velocity", "method": {"name": "r²SCAN", "program": "The DFT code and BoltzTraP2 26.3.1", "known_error": "In our tests on 28 metals, its plasma frequencies missed the measured ones by 13% in the median and were mostly too high, most of all in the magnets Fe and FeSn, at 1.7 and 2.6 times the measured."}, "notes": ["BoltzTraP2 interpolated the bands from 525 irreducible k-points. The sums over the Fermi surface are at 300 K, without spin–orbit coupling. The plasma frequency is Drude's, unscreened. All electrons are taken to have one mean free path λ, which isn't calculated. Correlations that make electrons heavier are left out.", "These are the figures of the magnetic order that is given, and can change much with that order.", "The remaining notes are on the crystal's structure and ground state.", "r²SCAN can give a metal moments that are too large, or that the real one lacks, and can choose the wrong order."], "structure": {"cell": {"a": 4.123, "c": 10.14}, "sites": [["Y", "2g", 0, 0.5, 0.2534], ["V", "1a", 0, 0, 0], ["Pt", "1b", 0.5, 0.5, 0], ["Pt", "2g", 0, 0.5, 0.6241], ["Si", "1c", 0.5, 0.5, 0.5], ["Si", "1d", 0, 0, 0.5], ["Si", "2g", 0, 0.5, 0.8626]], "relaxed_in": "r²SCAN", "starting_structure": "a calculated one from the Alexandria database"}, "values": {"plasma_frequency_eV": 1.81, "rms_fermi_velocity_1e5_m_per_s": 3.44, "resistivity_times_mean_free_path_1e-16_ohm_m2": 57.4, "lowest_plasma_frequency_eV": 1.08, "highest_plasma_frequency_eV": 2.08, "resistivity_times_mean_free_path_along_best_axis_1e-16_ohm_m2": 43.9, "resistivity_times_mean_free_path_along_worst_axis_1e-16_ohm_m2": 151}, "ground_state": {"method": "r²SCAN", "program": "dft", "energy_above_hull_meV_per_atom": 19, "magnetic_order": "antiferromagnetic"}, "notes_on_the_results": {"notes": ["The plasma frequency is 2.08 eV in the ab plane and 1.08 along c, with a root mean square of 1.81. On their own k-mesh, these sums have 0.18 states per eV and atom at the Fermi level.", "The resistivity times λ is 43.9 × 10⁻¹⁶ Ω m² in the ab plane and 151 along c, with a harmonic mean of 57.4."]}, "run_times": {"this_property": ["r²SCAN single point with band energies, 7 runs (20 atoms, 288 k-points, spin-polarised): from 38 s (bands at 30 k-points) to 3.4 min (bands at 320 k-points) on 16 vCPUs (AMD EPYC), summing to 14 min.", "BoltzTraP2, band interpolation and Boltzmann transport, 4 runs (20 atoms, 14 bands): from 4 s (30 irreducible k-points) to 7 s (525 irreducible k-points) on 4 vCPUs (AMD EPYC), summing to 19 s.", "Together these used 3.8 vCPU-hours."]}}